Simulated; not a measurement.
{"formula": "Ca2PdPt3Zn4", "space_group": "P-4m2", "property": "relaxed structure and formation energy", "method": {"name": "r²SCAN", "program": "our DFT code", "known_error": "On alloys and other crystals with few anions or none in our tests, it missed measured formation enthalpies by 0.05 eV per atom and volumes by 1.5% on average. Its competing phases and elements may have used any of our builds. Put on one zero, their energies agreed within 0.13 meV per atom in nine of ten, but about one magnetic run in fifty ended in another state."}, "notes": ["A learned potential took the relaxation's first steps, and DFT finished it. No distortion of lower symmetry was looked for, except any that an order of spins or orbitals brings, so the crystal may be unstable against one.", "The values with spin–orbit coupling rest on a further run, with no atom moved. All the others leave it out. In our tests on six compounds, our DFT code and VASP differed by 0.01 eV per atom on average in the coupling's effect on the formation energy.", "The hull is built from a list of measured and predicted phases of these elements, in the same method. Most of those were relaxed by a learned potential and then loosely by DFT, which in a few left the potential's cell as it was.", "In our tests the cohesive energies of 22 transition metals missed by 0.4 eV per atom on average, and a compound carries its elements' errors in proportion.", "The states at the Fermi level are averaged over about 0.1 eV.", "A label such as Pt1 counts that element's sites, in the structure's order.", "Our list of phases has no other structure of this formula, so none was compared."], "values": {"formation_energy_eV_per_atom": -0.745, "energy_above_hull_meV_per_atom": 35, "cohesive_energy_eV_per_atom": 3.86, "band_gap_eV": 0.0, "states_at_fermi_level_per_eV_per_atom": 0.32, "unenhanced_sommerfeld_coefficient_mJ_per_K2_per_mol_of_atoms": 0.76, "density_g_per_cm3": 9.33, "volume_Å3_per_atom": 18.4, "magnetic_order": "none", "formation_energy_with_spin_orbit_eV_per_atom": -0.718, "band_gap_with_spin_orbit_eV": 0.0, "states_at_fermi_level_with_spin_orbit_per_eV_per_atom": 0.32, "dimensions_of_bonding": 3, "is_polar": false, "nearest_neighbours_Å": {"Pt–Zn": 2.45, "Pd–Zn": 2.51, "Ca–Zn": 3.18}, "neighbours": {"Ca": "8 Zn (4 at 3.18 and 4 at 3.41 Å), 6 Pt (4 at 3.20 and 2 at 3.34 Å) and 2 Pd at 3.34 Å", "Pd": "4 Zn at 2.51 Å, 4 Pt at 2.94 Å and 4 Ca at 3.34 Å [distorted cuboctahedron]", "Pt1": "4 Zn at 2.51 Å, 4 Pd at 2.94 Å and 4 Ca at 3.34 Å [distorted cuboctahedron]", "Pt2": "5 Zn (1 at 2.45 and 4 at 2.54 Å) and 4 Ca at 3.20 Å", "Zn1 and Zn2": "4 Pt at 2.54 Å, 4 Zn at 2.94 Å and 4 Ca at 3.41 Å [distorted cuboctahedron]", "Zn3": "3 Pt (1 at 2.45 and 2 at 2.51 Å), 2 Pd at 2.51 Å and 4 Ca at 3.18 Å"}, "lowest_mixture_of_other_formulas": [{"formula": "CaPtZn", "space_group": "Pnma", "share_of_atoms": 0.3, "formation_energy_eV_per_atom": -0.862, "structure_is_by_analogy": true}, {"formula": "CaPt2Zn3", "space_group": "P6/mmm", "share_of_atoms": 0.3, "formation_energy_eV_per_atom": -0.729, "structure_is_by_analogy": true}, {"formula": "PdZn", "space_group": "P4/mmm", "share_of_atoms": 0.2, "formation_energy_eV_per_atom": -0.596, "structure_is_from": "the Materials Project"}, {"formula": "CaPt2Zn", "space_group": "R-3m", "share_of_atoms": 0.2, "formation_energy_eV_per_atom": -0.917, "structure_is_by_analogy": true}], "energy_above_that_mixture_meV_per_atom": 35}, "structure": {"cell": {"a": 4.161, "c": 10.625}, "sites": [["Ca", "2g", 0, 0.5, 0.2455], ["Pd", "1a", 0, 0, 0], ["Pt", "1b", 0.5, 0.5, 0], ["Pt", "2g", 0, 0.5, 0.637], ["Zn", "1c", 0.5, 0.5, 0.5], ["Zn", "1d", 0, 0, 0.5], ["Zn", "2g", 0, 0.5, 0.8681]], "relaxed_in": "r²SCAN", "before_relaxation": {"source": "a calculated one from the Alexandria database", "space_group": "P-4m2", "cell": {"a": 4.139, "c": 11.032}, "sites": [["Ca", "2g", 0, 0.5, 0.2453], ["Pd", "1a", 0, 0, 0], ["Pt", "1b", 0.5, 0.5, 0], ["Pt", "2g", 0, 0.5, 0.6402], ["Zn", "1c", 0.5, 0.5, 0.5], ["Zn", "1d", 0, 0, 0.5], ["Zn", "2g", 0, 0.5, 0.8658]]}}, "notes_on_the_results": {"notes": ["The formation energy is relative to fcc Ca, fcc Pd (ferromagnetic in r²SCAN, unlike the real metal; the moments lower that metal by about 10 meV per Pd atom), fcc Pt and hcp Zn.", "No lower state came from starting with parallel spins."]}, "run_times": {"relaxation_and_ground_state": ["The learned potential PET-MAD, first guess at the structure, which DFT may not use (10 atoms): 13 s on 4 vCPUs (Intel Xeon).", "Our DFT code, r²SCAN single point, 5 runs (10 atoms): from 10 s (64 k-points, spin-polarised) to 25 s (196 k-points, spin-polarised, light settings) on 4 vCPUs (AMD EPYC), summing to 90 s.", "Our DFT code, r²SCAN relaxation (10 atoms, 196 k-points, 4 steps): 19 s on 4 vCPUs (AMD EPYC).", "Our DFT code, r²SCAN single point with band energies (10 atoms, 256 k-points, bands at 126 k-points): 16 s on 16 vCPUs (AMD EPYC).", "Our DFT code, r²SCAN single point with density of states (10 atoms, 147 k-points, 1,176-point k-mesh for the density of states): 31 s on 4 vCPUs (AMD EPYC).", "Our DFT code, r²SCAN+SOC single point with density of states (10 atoms, 147 k-points, 1,176-point k-mesh for the density of states): 45 s on 16 vCPUs (AMD EPYC).", "Together these used 26 vCPU-minutes."]}}